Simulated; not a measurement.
{"property": "capture of carriers at a defect's level", "host": "α-quartz SiO₂", "formula": "SiO2", "space_group": "P3_221", "defect": "Cd on a site of Si", "symbol": "Cd_Si", "level": "(+2/+1)", "method": "Every value is calculated by DFT, and not measured, in our plane-wave PAW DFT code. Each is under its method's name: the screened hybrid HSE06; DD-r²SCAN, which is r²SCAN with a share of 1/ε∞ = 0.417 of unscreened exact exchange; the middle-range hybrid HISS; or plain r²SCAN, whose gap is too narrow. The cell has 144 sites, on r²SCAN's lattice, with one mean-value k-point and smooth cutoffs centred on 510 eV (HSE06 and HISS) and 540 eV (DD-r²SCAN and r²SCAN). Each charge's start came from a search of many sites, shapes and spins in r²SCAN and HSE06. HSE06 relaxed those starts. To find two states that a downhill path joins, one charge's structure is then given the other charge and relaxed. Each method relaxed both states at those spins, and followed each along the line through the minima, with closed shells kept unpolarised. Lower electronic states were searched for at both minima's structures, and not at the other points. The points take a looser SCF tolerance than the default, which moved a test's energy by under 0.2 meV. Where the carrier leaves its orbital on the defect, the difference of the two curves is extended as a straight line. Levels have Kumagai and Oba's correction (Phys. Rev. B 89, 195205), and count from that method's own band edges. The ions beyond the cell are added, as a second vibration that a point charge displaces, to the relaxation energies, Huang–Rhys factors, light, barriers and cross-sections. Cross-sections follow Alkauskas, Yan and Van de Walle (Phys. Rev. B 90, 075202), on each method's anharmonic curves. All take HSE06's electron–phonon coupling with the bands within 26 meV of the edge, uncorrected for the cell's charge, and a point charge's Sommerfeld factor at HSE06's harmonic mean mass. That analysis is by our own code. There is no spin–orbit coupling, dispersion term, vibrational entropy or narrowing of the gap by vibrations.", "lab_check": {"result": "This kind missed most of the marks that were set before it was compared with measurements. Only its levels passed. The figures are HSE06's, mostly for Si, Ge and GaN, and no gate oxide or silicon nitride was checked.", "levels": "Passed in HSE06 and DD-r²SCAN, and missed in the other two. 55 of 57 were found, and missed by 0.13 eV on average (10% of the gap), and by up to 0.67. DD-r²SCAN's missed by 0.13, HISS's by 0.18 and r²SCAN's by 0.28. Differences within a host missed by 0.14 eV, which is 90% of their mean size, though those over 0.2 eV had the right sign in 93% of pairs. The only three in oxides (Ga₂O₃ and ZnO) were all about 0.4 eV too shallow (34 to 71% of their depth). HSE06's gaps of GaN and AlN are 8% too narrow, and the other hybrids' 5 to 16% too wide. Oxides' gaps may be further off.", "relaxation_energies": "Missed. 20 were too large by 0.17 eV on average (53% of the measured mean), as an offset and not a factor, and the other hybrids' were larger still. In GaN about 0.07 eV of that comes from how the measured ones are defined. Changes within a host were good to 28%, and those over 0.1 eV had the right sign in 96% of pairs. Ten phonon energies were 37% too low, largely as they leave out the ions beyond the cell.", "light": "Missed. All 16 energies were too low, by 0.45 eV on average (17%; DD-r²SCAN's missed by 12% and HISS's by 11%) and by up to 1.3 in ZnO, though changes over 0.2 eV within a host all had the right sign. Ten widths in GaN were within 11% on average, but their order was unreliable.", "cross_sections": "Missed badly. 30 of 44 got a value. The 16 that release under three times their relaxation energy were off by a median factor of 10, and by up to 10⁵. The other 14 were off by a median factor of about 6,000, and by up to 10¹⁰ or more, nearly all too low, as were all 7 at attractive centres.", "barriers": "Missed. The cross-sections' own had a value for only 11, which missed by 0.02 eV on average, or as much as their size. Of the 16 classical barriers on the curves, 8 were under 0.1 eV, and the rest were 0.12 to 2.3 eV. So a high barrier or a small cross-section here doesn't show that the real capture is slow."}, "known_error": "A random sample, of 69 levels of 25 defects, was repeated in HSE06 in a cell about twice as large, at one k-point. In gaps over 2 eV the levels moved by 0.3% of the gap on average, the relaxation energies by 1.5% of their mean and the barriers by 5% of theirs. In narrower gaps those were 1.3%, 7% and 27%, the last mostly in a few cases. Cross-sections typically moved under twofold, but at worst by over 10⁵ (in Ge). By the later, fuller set of those repeats, about one in nine distances between the minima, and one in seven Huang–Rhys factors, moved by 10% or more. Searching 26 crossings in all coordinates changed their barriers by about 20% of their mean, and lowered 5 by over 0.1 eV. In a small cell, VASP's HSE06 repeated 172 sums of the two relaxation energies to 0.3% of their mean in the wider gaps, and to 0.5% in the narrower. In one more it ended in another electronic state, and was 55% higher. A barrier that rests on an extended curve is rough. Searching 47 defects again, with three times the random moves, found a state that was over 0.1 eV lower at 5 of their 154 stable charges (3%), all in oxides.", "definitions": "Q is the mass-weighted distance along the straight line from the higher charge's minimum (x = 0) to the lower's (x = 1). A charge's relaxation energy is its energy at the other's structure above its own minimum. Its phonon energy is from the cell's curvature along Q about that minimum, and its Huang–Rhys factor counts the phonons in its relaxation. A barrier on the curves is the least classical energy at which the two states meet, with the carrier at its band's edge. Tunnelling or a crossing off the line can make a real activation energy far lower, and a repulsive centre's field adds to it. Marcus's is (released − λ)²/4λ, for the mean relaxation energy λ, where the two are within twofold. A capture is inverted if it releases more than the final charge's relaxation energy. Light's energies are vertical ones, between the level and that band's edge. They're given where they lie in the gap and both charges keep the carrier on the defect, and don't show that it glows. A width is at half height, for a Gaussian. It takes one vibration along the line for all those in the cell, and so is narrower than they would give wherever soft and stiff ones both take part. A cross-section is for direct capture by many phonons alone, into one final structure, and is the coefficient over √(3kT/m), with the density-of-states mass. It leaves out capture through excited or hydrogen-like states, other vibrations, Auger capture and light, so a real one can be far larger. The carrier is taken to be in its band, though many oxides trap holes by themselves. A host's atom between the sites, with an empty site beside it, has sometimes just swung aside by about 1 Å, with its bonds whole. A small v is a vacancy.", "notes_with_values_in_HSE06_unless_they_name_another_method": ["Some of these results are doubtful; see the notes after them."], "band_gap_eV": {"HSE06": 7.82, "DD-r²SCAN": 10.58, "HISS": 8.97, "r²SCAN": 6.61}, "level_above_valence_band_eV": {"HSE06": 0.14, "DD-r²SCAN": 1.89, "HISS": 0.75, "r²SCAN": -0.64}, "distance_between_the_minima_u½Å": {"HSE06": 3.67, "DD-r²SCAN": 4.39, "HISS": 4.12, "r²SCAN": 2.53}, "longest_move_of_an_atom_Å": {"HSE06": 0.27, "DD-r²SCAN": 0.33, "HISS": 0.31, "r²SCAN": 0.17}, "part_of_each_relaxation_energy_from_ions_beyond_the_cell_eV": 0.33, "states": [{"charge": 2, "net_spin_μB": 4, "structure_in_HSE06": "One Cd lies on a 4-fold site of Si, with 4 O at 2.12 to 2.14 Å.", "relaxation_is_a_rough_one_from_an_extended_curve_in": "HSE06 and r²SCAN", "relaxation_energy_eV": {"HSE06": 1.07, "DD-r²SCAN": 1.38, "HISS": 1.32, "r²SCAN": 0.57}, "phonon_energy_meV": {"HSE06": 21, "DD-r²SCAN": 20, "HISS": 21, "r²SCAN": 20}, "Huang_Rhys_factor": {"HSE06": 37.0, "DD-r²SCAN": 55.0, "HISS": 50.0, "r²SCAN": 15.0}}, {"charge": 1, "net_spin_μB": 3, "structure_in_HSE06": "One Cd lies 0.30 Å from a 4-fold site of Si, with 4 O at 1.99 to 2.20 Å.", "relaxation_energy_eV": {"HSE06": 1.08, "DD-r²SCAN": 1.51, "HISS": 1.44, "r²SCAN": 0.66}, "phonon_energy_meV": {"HSE06": 25, "DD-r²SCAN": 24, "HISS": 25, "r²SCAN": 22}, "Huang_Rhys_factor": {"HSE06": 33.0, "DD-r²SCAN": 51.0, "HISS": 46.0, "r²SCAN": 18.0}}], "electron_capture": {"reaction": "Cd_Si(+2) + e⁻ → Cd_Si(+1)", "centre": "attractive", "energy_released_eV": {"HSE06": 7.68, "DD-r²SCAN": 8.69, "HISS": 8.23, "r²SCAN": 7.24}, "barrier_rests_on_an_extended_curve_in": "HSE06, DD-r²SCAN, HISS and r²SCAN", "barrier_on_the_curves_eV": {"HSE06": "over 2.5", "DD-r²SCAN": "over 2.5", "HISS": "over 2.5", "r²SCAN": "over 2.5"}, "Marcus's_barrier_eV": {"HSE06": "over 2.5", "DD-r²SCAN": "over 2.5", "HISS": "over 2.5", "r²SCAN": "over 2.5"}, "emitted_light_eV": {"HSE06": 6.61, "DD-r²SCAN": 7.18, "HISS": 6.79, "r²SCAN": 6.59}, "its_width_at_0_K_eV": {"DD-r²SCAN": 0.6, "HISS": 0.6, "r²SCAN": 0.51}, "absorbed_light_that_frees_the_carrier_eV": {"DD-r²SCAN": 10.07}, "doubts_on_the_cross_section": "In HSE06 the capture releases over three times its relaxation energy, where one vibration gives far too little, and other routes usually take over. The coupling was taken at a minimum beyond the stretch over which the curves follow one orbital, so it may be another orbital's. An attractive centre often captures much faster through its hydrogen-like states.", "direct_multiphonon_cross_section_at_300_K_cm²": {"HSE06": "under 1e-24", "DD-r²SCAN": "under 1e-24", "HISS": "under 1e-24", "r²SCAN": "under 1e-24"}, "in_HSE06": {"coupling_eV_per_u½Å": 0.0042, "coupling_taken_at": "Cd_Si(+2)", "Sommerfeld_factor_at_300_K": 51.0}}, "hole_capture": {"reaction": "Cd_Si(+1) + h⁺ → Cd_Si(+2)", "centre": "repulsive", "energy_released_eV": {"HSE06": 0.14, "DD-r²SCAN": 1.89, "HISS": 0.75, "r²SCAN": -0.64}, "barrier_on_the_curves_eV": {"HSE06": 0.22, "DD-r²SCAN": 0.06, "HISS": 0.07, "r²SCAN": 0.64}, "Marcus's_barrier_eV": {"HSE06": 0.2, "DD-r²SCAN": 0.04, "HISS": 0.07, "r²SCAN": 0.64}, "emitted_light_eV": {"DD-r²SCAN": 0.52}, "absorbed_light_that_frees_the_carrier_eV": {"HSE06": 1.22, "DD-r²SCAN": 3.4, "HISS": 2.19}, "doubts_on_the_cross_section": "The coupling was taken at a minimum beyond the stretch over which the curves follow one orbital, so it may be another orbital's. A point charge overstates the repulsion of so heavy or weakly screened a carrier.", "direct_multiphonon_cross_section_at_300_K_cm²": {"HSE06": "under 1e-24", "DD-r²SCAN": "under 1e-24", "HISS": "under 1e-24"}, "in_HSE06": {"coupling_eV_per_u½Å": 0.0067, "coupling_taken_at": "Cd_Si(+2)", "Sommerfeld_factor_at_300_K": 4.2e-10}}, "agreement_between_methods": {"the_level_lies": {"in the gap's lower half": "HSE06, DD-r²SCAN and HISS", "outside the gap": "r²SCAN"}, "the_lower_barrier_on_the_curves_is": {"the hole's": "HSE06, DD-r²SCAN, HISS and r²SCAN"}, "the_electron's_capture_is": {"inverted": "HSE06, DD-r²SCAN, HISS and r²SCAN"}, "the_hole's_capture_is": {"not inverted": "HSE06, HISS and r²SCAN", "inverted": "DD-r²SCAN"}, "range_of_λ_among_the_hybrids_as_percent_of_its_mean": 29}, "atoms_in_HSE06": {"orbital_that_takes_the_carrier": "By Löwdin's projections at x = 0.5 and one k-point, which can make like atoms differ, it has 74% on O4 (mostly p) and 9% on O6 (mostly p), and 1% on the half of the atoms that is furthest from the defect.", "bonds_and_near_distances_that_change_most_Å_from_+2_to_+1": ["O4–Cd1 2.139 → 1.988", "Si1–O4 1.683 → 1.583", "O3–Cd1 2.137 → 2.200", "O1–Cd1 2.117 → 2.176", "O5–Si1 1.595 → 1.634", "Si1–O6 1.593 → 1.630"], "columns": "atom | place at x = 0, in Å from the defect's middle | move to x = 1, in Å | moments at x = 0 and 1, in μB | Bader charges likewise", "nearest_atoms": ["Cd1 | 0.00 0.00 0.00 | -0.21 0.05 0.16 | 0.07 0.06 | 1.43 1.39", "O1 | 1.87 0.49 0.87 | -0.04 -0.03 -0.08 | 0.80 0.81 | -0.86 -0.87", "O2 | -0.57 1.85 -0.87 | 0.06 0.00 -0.05 | 0.80 0.79 | -0.87 -0.88", "O3 | -0.19 -1.51 -1.50 | 0.09 0.12 -0.01 | 0.82 0.81 | -0.86 -0.88", "O4 | -1.24 -0.89 1.50 | 0.02 -0.12 0.02 | 0.82 0.06 | -0.86 -1.44", "Si1 | -2.82 -0.51 1.94 | 0.14 -0.05 -0.01 | 0.03 0.00 | 3.33 3.33", "O5 | -3.59 0.02 0.64 | 0.05 0.00 0.02 | 0.01 0.00 | -1.66 -1.68", "O6 | -2.51 0.64 3.01 | -0.12 0.00 0.04 | 0.09 0.00 | -1.61 -1.67"]}, "curves_in_HSE06": {"columns": "x | Q in u½Å | the cell's energy in eV above its own minimum, of Cd_Si(+2) | of Cd_Si(+1). Brackets mark a point that the curve leaves out, as one charge's electrons are changing their state there or before it, and a dash one that wasn't obtained.", "points": ["-1.91 | -7.00 | 2.594 | –", "-1.39 | -5.11 | 1.397 | –", "-0.90 | -3.32 | 0.596 | –", "-0.43 | -1.59 | 0.138 | (1.021)", "0.00 | 0.00 | 0.000 | (0.744)", "0.25 | 0.92 | 0.047 | 0.475", "0.50 | 1.84 | 0.186 | 0.224", "0.75 | 2.75 | 0.414 | 0.059", "1.00 | 3.67 | (0.704) | 0.000", "1.39 | 5.10 | (1.166) | 0.157", "1.75 | 6.44 | – | 0.612", "2.13 | 7.81 | – | 1.408", "2.51 | 9.23 | – | 2.605"]}, "repeats": {"HSE06_in_72_sites_at_one_k_point": {"note": "An atom ended 0.3 Å from its start.", "level_above_valence_band_eV": 0.17, "distance_u½Å": 2.26, "relaxation_energies_eV": [1.08, 1.1], "barriers_eV": {"electron": "over 2.5", "hole": 0.21}}, "HSE06_in_288_sites_at_one_k_point": {"note": "A relaxation energy is a rough one, from an extended curve.", "level_above_valence_band_eV": 0.15, "distance_u½Å": 3.53, "relaxation_energies_eV": [1.01, 1.07], "barriers_eV": {"electron": "over 2.5", "hole": 0.21}}, "hole's_barrier_in_HSE06_by_a_search_in_all_coordinates_eV": "0.22"}, "host_crystal": {"primitive_cell_Å": ["4.9192 0.0000 0.0000", "-2.4596 4.2602 0.0000", "0.0000 0.0000 5.4160"], "supercell_matrix": [[-2, 1, 0], [-2, -3, 0], [2, 1, 2]], "nearest_image_Å": 13, "means_over_directions_in_r²SCAN": {"optical_permittivity": 2.4, "static_permittivity": 4.5, "mean_longitudinal_optical_phonon_meV": 124}, "masses_of_one_band_and_valley_in_HSE06": {"electron": {"density_of_states": 0.49, "harmonic_mean": 0.49}, "hole": {"density_of_states": 4.2, "harmonic_mean": 3.0}}}, "notes_on_the_results": {"notes_with_values_in_HSE06_unless_they_name_another_method": ["The search for starts, in HSE06 or r²SCAN, met a state well under its own lowest Cd_Si(+2), at this charge or another, in which the host had rearranged further or another defect had formed. That state wasn't taken as a start.", "In the search for starts Cd_Si(+2) had another spin within 0.1 eV, so its spin is undecided.", "This Cd_Si(+1) lies 0.90 eV above the lowest that was found at that charge, which has a net spin of 1 μB against this one's 3. The level between the two charges' lowest states is at -0.76 eV from the valence band's edge.", "The search for starts, in HSE06 or r²SCAN, met a state well under its own lowest Cd_Si(+1), at this charge or another, in which the host had rearranged further or another defect had formed. That state wasn't taken as a start.", "One carrier changes the net spin by only 1 μB, so no single capture joins the two charges' lowest states.", "In HSE06 the carrier changes its orbital on the defect between the minima. The curves keep to one orbital, so barriers beyond that change are less sure.", "In r²SCAN the level lies outside the gap, so one of the two charges would give up its carrier to a band.", "A level that involves a strongly relaxed state can depend on the cell. "]}, "run_times": ["HSE06 relaxation and search for lower electronic states in our DFT code, 3 runs (144 atoms): 27 to 35 s each on one H200.", "HSE06 in our DFT code: both charges' relaxations, the points of both curves, and the searches for lower electronic states, 3 runs (72 to 288 atoms): 117 to 558 s each on one H200.", "HSE06 relaxation of the perfect supercell, and band edges in the primitive cell, in our DFT code, 3 runs (72 to 288 atoms): 14 to 18 s each on one H200.", "HSE06 electron–phonon couplings with the band edges in our DFT code (144 atoms): 156 s on one H100.", "DD-r²SCAN in our DFT code: both charges' relaxations, the points of both curves, and the searches for lower electronic states (144 atoms): 279 s on one H200.", "DD-r²SCAN relaxation of the perfect supercell, and band edges in the primitive cell, in our DFT code (144 atoms): 14 s on one H200.", "HISS in our DFT code: both charges' relaxations, the points of both curves, and the searches for lower electronic states (144 atoms): 263 s on one H200.", "HISS relaxation of the perfect supercell, and band edges in the primitive cell, in our DFT code (144 atoms): 24 s on one H200.", "r²SCAN in our DFT code: both charges' relaxations, the points of both curves, and the searches for lower electronic states (144 atoms): 740 s on 32 vCPUs (AMD EPYC).", "r²SCAN relaxation of the perfect supercell, and band edges in the primitive cell, in our DFT code (144 atoms): 10 s on 32 vCPUs (AMD EPYC).", "HSE06 electron–phonon couplings with the band edges in our DFT code (288 atoms): 507 s on one H200.", "HSE06 search for the two states' crossing in all coordinates, in our DFT code (144 atoms): 262 s on one H200.", "two points in the RPA on HSE06's orbitals in our DFT code, in the small cell, 2 runs (72 atoms): 191 to 201 s each on one H200."]}